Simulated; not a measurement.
{"formula": "C10H15NO2S", "space_group": "P2_1", "property": "electric field gradients and quadrupole couplings", "method": {"name": "r²SCAN+rVV10", "program": "dft", "known_error": "In our tests on 74 crystals, 83 quadrupole couplings of various elements lay typically 10% from the measured ones, and within 25% four times in five, though small ones can be far off."}, "notes": ["The gradients are for atoms at rest. Vzz is the tensor's principal value of largest size. A coupling is the size of eQVzz/h, for the isotope's tabulated quadrupole moment Q (Stone, IAEA, INDC(NDS)-0833, 2021). A site's number counts its element's sites in the structure's order.", "Our tests had no ²H, and no ¹⁴N in a molecule. Where water or a CH₃, NH₃ or NH₄ group turns, a measured coupling is an average, and can be far smaller.", "The remaining notes are on the crystal's structure and ground state.", "In a crystal of molecules, the gap in r²SCAN+rVV10 was typically 35 to 45% narrower than by G₀W₀ in our tests."], "structure": {"cell": {"a": 6.727, "b": 6.198, "c": 12.265, "beta": 101.33}, "sites": [["C", "2a", 0.1048, 0.0117, 0.3732], ["C", "2a", 0.1234, 0.8367, 0.3042], ["C", "2a", 0.1826, 1, 0.4862], ["C", "2a", 0.2251, 0.6465, 0.3478], ["C", "2a", 0.2574, 0.2785, 0.8487], ["C", "2a", 0.2608, 0.0481, 0.8063], ["C", "2a", 0.2798, 0.8114, 0.5301], ["C", "2a", 0.3006, 0.6376, 0.4625], ["C", "2a", 0.3507, 0.2922, 0.9725], ["C", "2a", 0.3623, 0.4334, 0.7816], ["H", "2a", 0.0325, 0.1576, 0.3364], ["H", "2a", 0.0631, 0.6776, 0.0237], ["H", "2a", 0.1684, 0.1375, 0.5387], ["H", "2a", 0.2063, 0.5187, 0.2064], ["H", "2a", 0.1815, 0.0349, 0.7199], ["H", "2a", 0.1921, 0.9352, 0.8562], ["H", "2a", 0.2876, 0.1715, 0.0211], ["H", "2a", 0.3004, 0.4208, 0.6926], ["H", "2a", 0.3305, 0.4516, 1.0061], ["H", "2a", 0.345, 0.8012, 0.6181], ["H", "2a", 0.3498, 0.6, 0.8079], ["H", "2a", 0.3781, 0.4919, 0.496], ["H", "2a", 0.4187, 0.0018, 0.8098], ["H", "2a", 0.5133, 0.2633, 0.9819], ["H", "2a", 0.5228, 0.3904, 0.7958], ["O", "2a", 0.0022, 0.0914, 0.1327], ["O", "2a", 0.254, 0.4759, 0.2862], ["N", "2a", 0.1288, 0.7025, 0.1054], ["S", "2a", 0.0093, 0.863, 0.1632]], "relaxed_in": "r²SCAN+rVV10", "starting_structure": "a measured one from the Crystallography Open Database"}, "values": {"sites": {"C1": {"Vzz_1e21_V_per_m2": 3.33, "asymmetry": 0.29}, "C2": {"Vzz_1e21_V_per_m2": 1.69, "asymmetry": 0.72}, "C3": {"Vzz_1e21_V_per_m2": 2.2, "asymmetry": 0.14}, "C4": {"Vzz_1e21_V_per_m2": -3.15, "asymmetry": 0.38}, "C5": {"Vzz_1e21_V_per_m2": 2.27, "asymmetry": 0.06}, "C6": {"Vzz_1e21_V_per_m2": 0.99, "asymmetry": 0.4}, "C7": {"Vzz_1e21_V_per_m2": 3.46, "asymmetry": 0.06}, "C8": {"Vzz_1e21_V_per_m2": 2.05, "asymmetry": 0.38}, "C9": {"Vzz_1e21_V_per_m2": 1.19, "asymmetry": 0.16}, "C10": {"Vzz_1e21_V_per_m2": 1.08, "asymmetry": 0.26}, "H1": {"Vzz_1e21_V_per_m2": 2.85, "asymmetry": 0.07, "isotope": "2H", "quadrupole_coupling_size_MHz": 0.197, "highest_NQR_line_MHz": 0.151}, "H2": {"Vzz_1e21_V_per_m2": 3.29, "asymmetry": 0.1, "isotope": "2H", "quadrupole_coupling_size_MHz": 0.227, "highest_NQR_line_MHz": 0.176}, "H3": {"Vzz_1e21_V_per_m2": 2.92, "asymmetry": 0.08, "isotope": "2H", "quadrupole_coupling_size_MHz": 0.201, "highest_NQR_line_MHz": 0.155}, "H4": {"Vzz_1e21_V_per_m2": 2.55, "asymmetry": 0.2, "isotope": "2H", "quadrupole_coupling_size_MHz": 0.176, "highest_NQR_line_MHz": 0.141}, "H5": {"Vzz_1e21_V_per_m2": 2.8, "asymmetry": 0.04, "isotope": "2H", "quadrupole_coupling_size_MHz": 0.193, "highest_NQR_line_MHz": 0.147}, "H6": {"Vzz_1e21_V_per_m2": 2.74, "asymmetry": 0.03, "isotope": "2H", "quadrupole_coupling_size_MHz": 0.189, "highest_NQR_line_MHz": 0.144}, "H7": {"Vzz_1e21_V_per_m2": 2.73, "asymmetry": 0.04, "isotope": "2H", "quadrupole_coupling_size_MHz": 0.189, "highest_NQR_line_MHz": 0.143}, "H8": {"Vzz_1e21_V_per_m2": 2.79, "asymmetry": 0.04, "isotope": "2H", "quadrupole_coupling_size_MHz": 0.193, "highest_NQR_line_MHz": 0.147}, "H9": {"Vzz_1e21_V_per_m2": 2.79, "asymmetry": 0.03, "isotope": "2H", "quadrupole_coupling_size_MHz": 0.193, "highest_NQR_line_MHz": 0.146}, "H10": {"Vzz_1e21_V_per_m2": 2.86, "asymmetry": 0.06, "isotope": "2H", "quadrupole_coupling_size_MHz": 0.198, "highest_NQR_line_MHz": 0.151}, "H11": {"Vzz_1e21_V_per_m2": 2.81, "asymmetry": 0.03, "isotope": "2H", "quadrupole_coupling_size_MHz": 0.194, "highest_NQR_line_MHz": 0.147}, "H12": {"Vzz_1e21_V_per_m2": 2.88, "asymmetry": 0.07, "isotope": "2H", "quadrupole_coupling_size_MHz": 0.199, "highest_NQR_line_MHz": 0.153}, "H13": {"Vzz_1e21_V_per_m2": 2.75, "asymmetry": 0.04, "isotope": "2H", "quadrupole_coupling_size_MHz": 0.19, "highest_NQR_line_MHz": 0.144}, "H14": {"Vzz_1e21_V_per_m2": 2.76, "asymmetry": 0.03, "isotope": "2H", "quadrupole_coupling_size_MHz": 0.191, "highest_NQR_line_MHz": 0.144}, "H15": {"Vzz_1e21_V_per_m2": 2.74, "asymmetry": 0.03, "isotope": "2H", "quadrupole_coupling_size_MHz": 0.189, "highest_NQR_line_MHz": 0.143}, "O1": {"Vzz_1e21_V_per_m2": 12.6, "asymmetry": 0.21, "isotope": "17O", "quadrupole_coupling_size_MHz": 7.82, "highest_NQR_line_MHz": 2.32}, "O2": {"Vzz_1e21_V_per_m2": 14.1, "asymmetry": 0.53, "isotope": "17O", "quadrupole_coupling_size_MHz": 8.73, "highest_NQR_line_MHz": 2.49}, "N": {"Vzz_1e21_V_per_m2": 6.77, "asymmetry": 0.67, "Vzz_axis": "at 51° to the line to its nearest atom, an H", "isotope": "14N", "quadrupole_coupling_size_MHz": 3.35, "highest_NQR_line_MHz": 3.07}, "S": {"Vzz_1e21_V_per_m2": 3.34, "asymmetry": 0.38, "isotope": "33S", "quadrupole_coupling_size_MHz": 5.6, "highest_NQR_line_MHz": 2.87}}}, "ground_state": {"method": "r²SCAN+rVV10", "program": "dft", "energy_above_hull_meV_per_atom": 183, "magnetic_order": "none"}, "notes_on_the_results": {"notes": ["By Löwdin's projections, N's p orbital along the axis of Vzz holds 1.19 electrons, and the two across it 1.60 each on average. These counts move charge from anions to cations, so they compare only between sites with like neighbours, and to about 0.03 electron. In our tests such counts followed large changes of a gradient, but not always those of about 10%.", "The remaining notes are on the crystal's structure and ground state.", "Its volume ends 8% smaller than in the measured structure from which it began. The calculation leaves out thermal and zero-point expansion."]}, "run_times": {"this_property": ["r²SCAN+rVV10 single point with electric field gradients (58 atoms, 90 k-points): 24 s on 16 vCPUs (AMD EPYC).", "r²SCAN+rVV10 single point (58 atoms, 90 k-points): 33 s on 16 vCPUs (AMD EPYC).", "Together these used 15 vCPU-minutes."]}}